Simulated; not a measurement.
{"series": "Ions by the loss of Cp from WCpHₙ, in the gas", "what_changes": "the number of H ligands, n", "about": "These values are gathered from the members' own records, and the series may have further members that aren't given here. A pair of members is compared in the methods that have both. The methods disagree on it if two put it in opposite orders, each by more than any stated margin, and it's otherwise too close to tell if one is within that margin. Signs are counted likewise. A percentage is null where the mean size is within the margin. Agreement between methods doesn't show that they're right.", "quantities": [{"quantity": "the threshold at 0 K of dissociative attachment, with the electron on what is lost, in eV", "methods_and_checks": ["A threshold is the least energy that an electron has to bring for the parts at rest, with no barrier or resonance calculated, and a negative one means that the step gives out energy. Single points in PySCF, in a triple-zeta basis with diffuse functions (quadruple zeta for CCSD(T)), on ωB97X-D3(BJ) structures, with a shared spin–orbit shift and, unless the value is vertical, zero-point energy. A member may never have been made. Each ion has the lowest form that any start reached. Other isomers weren't searched for, and may lie lower. Thresholds of attachment aren't checked against measurements."], "members": [{"member": "e⁻ + WCp → W + Cp⁻", "note": "The sextet of WCp lies too close to its quartet to be sure of its spin. WCp keeps 1 imaginary mode, of up to 73i cm⁻¹, which pushing the atoms that way didn't remove. Its own record has more doubts.", "ωB97M-V": 1.6, "PBE0-D3(BJ)": 1.58, "r²SCAN-D4": 1.49, "B2GP-PLYP-D3(BJ)": 1.95, "CCSD(T)": 1.62}, {"member": "e⁻ + WCpH → WH + Cp⁻", "ωB97M-V": 2.35, "PBE0-D3(BJ)": 2.26, "r²SCAN-D4": 2.18, "B2GP-PLYP-D3(BJ)": 2.62, "CCSD(T)": 2.34}, {"member": "e⁻ + WCpH2 → WH2 + Cp⁻", "note": "The methods disagree on the spin of WCpH2: the doublet is lower in B2GP-PLYP-D3(BJ), by up to 0.05 eV. The relaxed WCpH2 is taken as the quartet in every method. ", "ωB97M-V": 2.55, "PBE0-D3(BJ)": 2.44, "r²SCAN-D4": 2.33, "B2GP-PLYP-D3(BJ)": 2.64, "CCSD(T)": 2.48}], "agreement": {"margin": 0.05, "all methods": {"on_each_member's_sign": {"agree": 3, "disagree": 0}, "on_each_pair's_order": {"agree": 2, "disagree": 0, "too_close_to_tell": 1}}, "PBE0-D3(BJ) against ωB97M-V": {"on_each_member's_sign": {"agree": 3, "disagree": 0}, "on_each_pair's_order": {"agree": 3, "disagree": 0}, "mean_difference": -0.0733, "mean_absolute_difference_as_percent_of_the_mean_size": 3.4, "mean_absolute_difference_in_changes_between_members_as_percent_of_their_mean_size": 9.5}, "r²SCAN-D4 against ωB97M-V": {"on_each_member's_sign": {"agree": 3, "disagree": 0}, "on_each_pair's_order": {"agree": 3, "disagree": 0}, "mean_difference": -0.167, "mean_absolute_difference_as_percent_of_the_mean_size": 7.7, "mean_absolute_difference_in_changes_between_members_as_percent_of_their_mean_size": 11.6}, "B2GP-PLYP-D3(BJ) against ωB97M-V": {"on_each_member's_sign": {"agree": 3, "disagree": 0}, "on_each_pair's_order": {"agree": 2, "disagree": 0, "too_close_to_tell": 1}, "mean_difference": 0.237, "mean_absolute_difference_as_percent_of_the_mean_size": 10.9, "mean_absolute_difference_in_changes_between_members_as_percent_of_their_mean_size": 27.4}, "CCSD(T) against ωB97M-V": {"on_each_member's_sign": {"agree": 3, "disagree": 0}, "on_each_pair's_order": {"agree": 3, "disagree": 0}, "mean_difference": -0.02, "mean_absolute_difference_as_percent_of_the_mean_size": 1.5, "mean_absolute_difference_in_changes_between_members_as_percent_of_their_mean_size": 9.5}}}, {"quantity": "the threshold at 0 K of dissociative ionisation, in eV", "methods_and_checks": ["A threshold is the least energy that an electron has to bring for the parts at rest, with no barrier or resonance calculated, and a negative one means that the step gives out energy. Single points in PySCF, in a triple-zeta basis with diffuse functions (quadruple zeta for CCSD(T)), on ωB97X-D3(BJ) structures, with a shared spin–orbit shift and, unless the value is vertical, zero-point energy. A member may never have been made. Each ion has the lowest form that any start reached. Other isomers weren't searched for, and may lie lower. The check that follows covers only the members that are marked as within it. On 16 measured thresholds of dissociative ionisation (of halomethanes, three hydrides and three carbonyls), ωB97M-V is off by a mean of 0.25 eV (2.1%), which passes the limit of 3% that was set beforehand, as do its trends."], "members": [{"member": "e⁻ + WCp → W⁺ + Cp + 2 e⁻", "note": "CCSD(T) is unsure, since its triples move it by 0.62 eV for this value. The sextet of WCp lies too close to its quartet to be sure of its spin. Its own record has more doubts.", "ωB97M-V": 10.95, "PBE0-D3(BJ)": 11.13, "r²SCAN-D4": 11.1, "B2GP-PLYP-D3(BJ)": 11.32, "CCSD(T)": 11.07}, {"member": "e⁻ + WCpH → WH⁺ + Cp + 2 e⁻", "ωB97M-V": 12.05, "PBE0-D3(BJ)": 12.11, "r²SCAN-D4": 12.07, "B2GP-PLYP-D3(BJ)": 12.36, "CCSD(T)": 12.13}, {"member": "e⁻ + WCpH2 → WH2⁺ (rearranged) + Cp + 2 e⁻", "note": "WH2⁺ has 1 new H–H contact at a bonding distance (0.80 Å). So this value isn't comparable with an intact ion's. The methods disagree on the spin of WCpH2: the doublet is lower in B2GP-PLYP-D3(BJ), by up to 0.05 eV. The relaxed WCpH2 is taken as the quartet in every method. ", "ωB97M-V": 12.64, "PBE0-D3(BJ)": 12.5, "r²SCAN-D4": 12.44, "B2GP-PLYP-D3(BJ)": 12.74, "CCSD(T)": 12.49}], "agreement": {"margin": 0.05, "all methods": {"on_each_member's_sign": {"agree": 3, "disagree": 0}, "on_each_pair's_order": {"agree": 3, "disagree": 0}}, "PBE0-D3(BJ) against ωB97M-V": {"on_each_member's_sign": {"agree": 3, "disagree": 0}, "on_each_pair's_order": {"agree": 3, "disagree": 0}, "mean_difference": 0.0333, "mean_absolute_difference_as_percent_of_the_mean_size": 1.1, "mean_absolute_difference_in_changes_between_members_as_percent_of_their_mean_size": 18.9}, "r²SCAN-D4 against ωB97M-V": {"on_each_member's_sign": {"agree": 3, "disagree": 0}, "on_each_pair's_order": {"agree": 3, "disagree": 0}, "mean_difference": -0.01, "mean_absolute_difference_as_percent_of_the_mean_size": 1.0, "mean_absolute_difference_in_changes_between_members_as_percent_of_their_mean_size": 20.7}, "B2GP-PLYP-D3(BJ) against ωB97M-V": {"on_each_member's_sign": {"agree": 3, "disagree": 0}, "on_each_pair's_order": {"agree": 3, "disagree": 0}, "mean_difference": 0.26, "mean_absolute_difference_as_percent_of_the_mean_size": 2.2, "mean_absolute_difference_in_changes_between_members_as_percent_of_their_mean_size": 16.0}, "CCSD(T) against ωB97M-V": {"on_each_member's_sign": {"agree": 3, "disagree": 0}, "on_each_pair's_order": {"agree": 3, "disagree": 0}, "mean_difference": 0.0167, "mean_absolute_difference_as_percent_of_the_mean_size": 1.0, "mean_absolute_difference_in_changes_between_members_as_percent_of_their_mean_size": 16.0}}}, {"quantity": "the threshold at 0 K of dissociative attachment, with the electron on what remains, in eV", "methods_and_checks": ["A threshold is the least energy that an electron has to bring for the parts at rest, with no barrier or resonance calculated, and a negative one means that the step gives out energy. Single points in PySCF, in a triple-zeta basis with diffuse functions (quadruple zeta for CCSD(T)), on ωB97X-D3(BJ) structures, with a shared spin–orbit shift and, unless the value is vertical, zero-point energy. A member may never have been made. Each ion has the lowest form that any start reached. Other isomers weren't searched for, and may lie lower. Thresholds of attachment aren't checked against measurements."], "members": [{"member": "e⁻ + WCp → W⁻ + Cp", "note": "The sextet of WCp lies too close to its quartet to be sure of its spin. WCp keeps 1 imaginary mode, of up to 73i cm⁻¹, which pushing the atoms that way didn't remove.", "ωB97M-V": 2.32, "PBE0-D3(BJ)": 2.55, "r²SCAN-D4": 2.48, "B2GP-PLYP-D3(BJ)": 2.78, "CCSD(T)": 2.33}, {"member": "e⁻ + WCpH → WH⁻ + Cp", "note": "In the reference determinant of B2GP-PLYP-D3(BJ), WH⁻ is a mixture of spins (⟨S²⟩ is 6.48, against 6.00 for a pure quintet), which makes B2GP-PLYP-D3(BJ) less sure.", "ωB97M-V": 3.14, "PBE0-D3(BJ)": 3.24, "r²SCAN-D4": 3.12, "B2GP-PLYP-D3(BJ)": 3.62, "CCSD(T)": 3.14}, {"member": "e⁻ + WCpH2 → WH2⁻ + Cp", "note": "The methods disagree on the spin of WCpH2: the doublet is lower in B2GP-PLYP-D3(BJ), by up to 0.05 eV. The relaxed WCpH2 is taken as the quartet in every method. ", "ωB97M-V": 3.59, "PBE0-D3(BJ)": 3.42, "r²SCAN-D4": 3.3, "B2GP-PLYP-D3(BJ)": 3.84, "CCSD(T)": 3.49}], "agreement": {"margin": 0.05, "all methods": {"on_each_member's_sign": {"agree": 3, "disagree": 0}, "on_each_pair's_order": {"agree": 3, "disagree": 0}}, "PBE0-D3(BJ) against ωB97M-V": {"on_each_member's_sign": {"agree": 3, "disagree": 0}, "on_each_pair's_order": {"agree": 3, "disagree": 0}, "mean_difference": 0.0533, "mean_absolute_difference_as_percent_of_the_mean_size": 5.5, "mean_absolute_difference_in_changes_between_members_as_percent_of_their_mean_size": 31.5}, "r²SCAN-D4 against ωB97M-V": {"on_each_member's_sign": {"agree": 3, "disagree": 0}, "on_each_pair's_order": {"agree": 3, "disagree": 0}, "mean_difference": -0.05, "mean_absolute_difference_as_percent_of_the_mean_size": 5.2, "mean_absolute_difference_in_changes_between_members_as_percent_of_their_mean_size": 35.4}, "B2GP-PLYP-D3(BJ) against ωB97M-V": {"on_each_member's_sign": {"agree": 3, "disagree": 0}, "on_each_pair's_order": {"agree": 3, "disagree": 0}, "mean_difference": 0.397, "mean_absolute_difference_as_percent_of_the_mean_size": 13.1, "mean_absolute_difference_in_changes_between_members_as_percent_of_their_mean_size": 18.1}, "CCSD(T) against ωB97M-V": {"on_each_member's_sign": {"agree": 3, "disagree": 0}, "on_each_pair's_order": {"agree": 3, "disagree": 0}, "mean_difference": -0.03, "mean_absolute_difference_as_percent_of_the_mean_size": 1.2, "mean_absolute_difference_in_changes_between_members_as_percent_of_their_mean_size": 8.7}}}]}